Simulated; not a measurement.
{"formula": "Y2MgS4", "space_group": "Cmc2_1", "property": "Pockels effect", "method": {"name": "r²SCAN perturbation theory for χ⁽²⁾, the Raman tensors, the Born charges and the vibrations at Γ, in a clamped cell at 0 K and at low optical frequency", "program": "The DFT code, with our own scripts for combining those by Veithen, Gonze and Ghosez's formula", "known_error": "In our tests on ten bulk crystals with gaps over 1.5 eV in r²SCAN, a main entry was typically 16% from the measured one and 0.6 to 1.3 times it, but three or four times off against films of AlN and GaN, and other entries were rougher."}, "notes": ["r is in Voigt's notation, with x, y and z along a, b and c. Symmetry gives the entries that aren't listed, and all change sign in the inverted crystal.", "Each largest value is over all polarisations of the light and directions of the field. The field's sense, which isn't given, is the one that makes r positive, and its parts' signs follow that.", "A field E changes the refractive index n by −n³rE/2.", "The remaining notes are on the crystal's structure and ground state.", "The gap in r²SCAN is typically 20 to 30% too narrow, by our tests."], "caution": "The crystal's structure or ground state is in some doubt; see the notes after the results.", "values": {"largest_r_pm_per_V": 2.64, "largest_n3r_pm_per_V": 40.5, "largest_n3r_over_the_permittivity_along_the_field_pm_per_V": 2.32, "of_the_largest_r": {"light_polarised": "along a", "field": "along c", "electrons_part_pm_per_V": 0.69, "ions_part_pm_per_V": 1.95, "clamped_permittivity_along_the_field": 17.4, "vibrations_that_give_most": [{"frequency_cm-1": 139, "part_pm_per_V": 1.02, "kinetic_energy": "59% on Y and 37% on S"}, {"frequency_cm-1": 73, "part_pm_per_V": 0.91, "kinetic_energy": "61% on Y and 34% on S"}]}, "r_pm_per_V": {"r13": -2.64, "r33": 1.54, "r51": -1.01, "r42": 0.36, "r23": 0.01}, "electrons_parts_pm_per_V": {"r13": -0.69, "r33": 0.18, "r51": -0.73, "r42": 0.13, "r23": 0.13}, "ions_parts_pm_per_V": {"r13": -1.95, "r33": 1.35, "r51": -0.28, "r42": 0.23, "r23": -0.13}, "refractive_indices_for_light_polarised": {"along a": 2.484, "along b": 2.409, "along c": 2.419}}, "structure": {"cell": {"a": 3.784, "b": 12.481, "c": 12.851}, "sites": [["Y", "4a", 0, 0.1184, 0], ["Y", "4a", 0, 0.3612, 0.2028], ["Mg", "4a", 0, 0.3751, 0.8394], ["S", "4a", 0, 0.013, 0.7903], ["S", "4a", 0, 0.2604, 0.3896], ["S", "4a", 0, 0.2901, 0.6504], ["S", "4a", 0, 0.4633, 0.0177]], "relaxed_in": "r²SCAN", "starting_structure": "a calculated one from the Materials Project"}, "ground_state": {"method": "r²SCAN", "program": "dft", "energy_above_hull_meV_per_atom": 20, "magnetic_order": "none"}, "notes_on_the_results": {"notes": ["The electrons' response keeps r²SCAN's own gap, which is about 1.7 eV on its k-mesh, though a mesh can miss the band edges. The cell is clamped, as above its acoustic resonances, so the part that a piezoelectric strain adds is left out.", "The product n³r is largest for about the same light and field as r.", "The ratio of n³r to the clamped permittivity along the field is largest for about the same light and field as r.", "The remaining notes are on the crystal's structure and ground state.", "Another structure of this formula, one from the Materials Project in space group Fd-3m, lies 9 meV per atom below the crystal."]}, "run_times": {"this_property": ["r²SCAN DFPT Raman tensors and χ⁽²⁾ with their ground state (14 atoms, 72 k-points, 300-point k-mesh for the density and further k-points of its own for the field's response): 2.8 min on 16 vCPUs (Intel Xeon).", "r²SCAN DFPT Γ-point phonons, permittivity and Born charges with their ground state (14 atoms, 80 k-points, further k-points of its own for the field's response): 73 s on 16 vCPUs (Intel Xeon).", "Together these used 64 vCPU-minutes."]}}